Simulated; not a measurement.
{"fragment": "Al(C2H5)3", "formula": "AlC6H15", "covered_by": "Br*, 10 in the cell, or 7.1 a nm²", "face": "Al₃Ti(110)", "about": "Part of a network of reactions for the thermal atomic layer deposition of Al3Ti on itself. The slab was cut from the crystal at rev-vdW-DF2's lattice (a = 3.833, c = 8.610 Å), and is 8.1 Å thick, with its lowest 57% of atoms held and Al outermost. In rev-vdW-DF2 it had the lowest surface energy of 23 endings of 9 low-index faces that aren't polar, each in its smallest cell, at chemical potentials midway between those of the film's equilibria with its two neighbouring solids. In rev-vdW-DF2's tests of this slab with Cl, CO and an adatom, a finer k-mesh than the energies' moved an energy of adsorption by up to 0.03 eV (1.9%), a wider cell (where the site was the same) by 0.007 eV (0.5%), and more held layers by 0.07 eV (4.5%), where the percentages are of those energies' mean size.", "method": "Plane-wave PAW DFT in our DFT code. rev-vdW-DF2 made the structures and vibrations, from starts that learned potentials proposed, and r²SCAN+rVV10, optB88-vdW and RPBE are single points on those structures. optB88-vdW is close kin to rev-vdW-DF2, so their agreement shows little. RPBE has no dispersion, so it binds large fragments too weakly, to the slab and to each other. A star marks what is adsorbed. Energies are electronic, with no zero-point energy unless they say so. PET-MAD ran with D3 dispersion. The slab is Al66Ti18, with its lowest 48 atoms held, in a cell of 1.40 nm² by 27.5 Å, with a dipole correction. Its k-mesh is 2×2 shifted for structures and 3×3 shifted for energies, which are extrapolated from a Gaussian smearing of 0.2 eV. Each energy had a search for lower electronic states. rev-vdW-DF2's also tested for a magnet, and the other methods have spin only where it found one. In a bond or a structure the slab's atoms are marked (s) and the layer's (l), and z is from the slab's highest atom under the layer alone. Atoms count as bonded within 1.22 times the sum of their covalent radii plus 0.1 Å, and hollows of different stacking aren't told apart. Wavenumbers are with the slab held still, so by the reduced mass the stretch of a bond to one of its atoms is too low, by up to about half where that atom is much the lighter. The layer is held still too, so the stretch of a heavy atom's bond to one of its light atoms can be several times too low. The layer's copies are spectators, and whatever the equation names is added to them. Every structure has that same count, which stay whole on the slab but are arranged anew, and its energy is taken against the layer alone, as its own search arranged it, which needn't be the lowest way. What is added can squeeze the spectators into the rest of a small cell, which can cost more than on a wide face at this coverage. Only a metal atom that is added, bare or in a complex, may bond to spectators, and not if one of its ligands is their like. Any other bond to one counts as another species, and so as another step. Whether such a layer would form, or last at a process's temperature, isn't tested here.", "the_layer_alone_in_rev-vdW-DF2": {"copies_by_their_bonds": {"Br to 2 Al": 4, "Br to 2 Al and 1 Ti": 3, "Br to 1 Al": 3}, "it_rebuilds_the_face": "It moves atoms of the slab by up to about 1.6 Å."}, "known_errors": ["Against 9 binding energies of H, O and small molecules on Ru, Rh and Ir, derived from measurements, the mean absolute error was 0.33 eV (29% of the mean size) in rev-vdW-DF2, 0.49 (43%) in r²SCAN+rVV10, 0.33 (29%) in optB88-vdW and 0.29 (25%) in RPBE. In rev-vdW-DF2, all of them were too strong. RPBE's error is mostly that of NH₃ and two alkanes, which it binds too weakly or not at all. In rev-vdW-DF2, 7 differences between them of over 0.2 eV (0.61 on average) were 25% off, and 100% had the right sign. So rev-vdW-DF2 missed our pass mark (0.2 eV and 25%, with differences under 50% off and 85% right in sign). Trends between faces are barely tested. No measured case had a halogen, a precursor or a large ligand, or was on Mo or a compound.", "In all 26 whole reactions that were checked against tabulated enthalpies (of metal halides, carbonyls and RuO₄), all four methods put the way from the gaseous precursor to the film too far uphill, by a mean 1.6 to 1.9 eV a molecule (47% to 57% of the mean size). Their spread doesn't show this error, and how it's shared among the steps is unknown.", "That check is of clean faces. Among spectators only two values were checked, water's binding among O on Ru and CO's barrier to burning among O on Rh (with 0.44 of a layer, against the measured 0.5), and the mean absolute error was 0.18 eV (20% of the mean size) in rev-vdW-DF2, 0.33 (37%) in r²SCAN+rVV10, 0.18 (21%) in optB88-vdW and 0.27 (30%) in RPBE. These are too few for a pass.", "A lower arrangement may exist. A fragment that is no step's reactant has seldom had such a start.", "Of 161 random states and tops on covered faces, a search twice as long from another seed found one lower by over 0.1 eV for 29 (18%), by 1.12 eV at most, and only a higher one for 25. It found one for 1 of the 2 that had none.", "In 14 random cases with no spin in the narrower cells, VASP's r²SCAN+rVV10 gave the saddles' heights over their two ends within 0.008 eV of this program's on average (1.0% of their mean size), and 0.04 eV at worst."], "search": "The learned potential PET-MAD relaxed 112 starts, and then 96 changes to the lowest. The starts brought the free molecule down onto the layer or into a hole in it, or took its poses from the clean face, so a lower form may lie behind a barrier. Some were set aside, as one of the slab's atoms left its site (15 starts); it broke up (5 starts); a spectator rose out of contact with the slab (1 start). Another learned potential relaxed the lowest again. DFT relaxed 5 of the proposed structures.", "reaction": "Al(C2H5)3(g) → Al(C2H5)3*", "its_energy_eV": {"covered": {"rev-vdW-DF2": -0.72, "r²SCAN+rVV10": -0.77, "optB88-vdW": -0.92, "RPBE": 0.38, "range": "1.30 eV, 186% of their mean size (0.20 eV without RPBE)", "signs": "differ, but only by RPBE's"}}, "in_rev-vdW-DF2": {"bonded": "it lies clear of the slab; Al to a spectator's Br", "bonds_to_the_slab_Å": "none, and the nearest contact is 3.27 Å", "own_bonds_Å": {"Al1–C2": 1.98, "C2–C5": 1.54, "Al1–C9": 1.99, "C9–C12": 1.53, "Al1–C16": 1.99, "C16–C19": 1.54}, "bader_charge_e": -0.0, "bader_charges_e": {"Al1": 2.23, "C2": -0.65, "C5": 0.04, "C9": -0.64, "C12": 0.04, "C16": -0.63, "C19": 0.03}, "work_function_eV": {"the_layer_alone": 5.16, "with_it": 5.36}, "wavenumbers_cm-1": "31 42 56 61 69 73 81 87 93 108 114 169 185 205 212 247 287 309 469 530 558 597 612 637 880 883 901 918 927 930 970 983 988 1130 1141 1148 1206 1210 1214 1358 1359 1360 1385 1392 1393 1441 1442 1443 1452 1453 1454 2887 2892 2893 2898 2915 2915 2930 2933 2936 2951 2959 2964 2975 2981 2982", "to_the_nearest_spectators_Å": ["Al1–Br(l) 2.79", "H15–Br(l) 2.93", "H3–Br(l) 3.00"], "structure_Å": "Al1 0.00 0.00 3.81; C2 0.38 1.93 4.10; H3 0.94 2.34 3.25; H4 1.08 1.97 4.95; C5 -0.84 2.81 4.39; H6 -0.57 3.86 4.59; H7 -1.41 2.45 5.27; H8 -1.55 2.82 3.55; C9 -1.38 -0.87 4.94; H10 -1.04 -0.75 5.99; H11 -2.32 -0.30 4.88; C12 -1.63 -2.35 4.65; H13 -0.72 -2.96 4.78; H14 -2.40 -2.80 5.29; H15 -1.96 -2.50 3.60; C16 1.45 -1.15 3.05; H17 1.53 -1.01 1.96; H18 1.17 -2.21 3.19; C19 2.81 -0.88 3.72; H20 2.77 -1.04 4.81; H21 3.61 -1.53 3.33; H22 3.14 0.16 3.57; Br(l) -1.76 0.22 1.65; Br(l) -3.43 -3.95 1.53; Br(l) 0.60 4.76 1.51"}, "notes": ["On the clean face it relaxed to Al(C2H5)* + 2 C2H5*."], "notes_on_the_results": {"doubts": ["Al(C2H5)3*, with the layer, moves an atom of the slab by about 1.58 Å, so it doesn't simply lie on the face as that was cut."]}, "run_times": ["a search for a fragment's layers with the learned potential PET-MAD (102 atoms): 3,345 s on 16 vCPUs (AMD EPYC).", "anneals by molecular dynamics, and relaxations with a learned potential, and not DFT (94 atoms): 124 s on one shared H100.", "relaxations with a learned potential, and not DFT, 2 runs (94 to 116 atoms): 1 s each on one shared H100.", "rev-vdW-DF2 relaxation of a slab in our DFT code, 10 runs (94 to 116 atoms): 59 to 383 s each on 16 vCPUs (AMD EPYC, Intel Xeon).", "rev-vdW-DF2 single point on a slab in our DFT code, with a search for lower electronic states, 4 runs (94 to 116 atoms): 29 to 295 s each on 16 vCPUs (AMD EPYC, Intel Xeon).", "a search for a fragment's poses with the learned potential PET-MAD (106 atoms): 2,169 s on 16 vCPUs (AMD EPYC).", "a search for a fragment's poses among spectators with the learned potential PET-MAD (116 atoms): 1,056 s on 16 vCPUs (AMD EPYC).", "r²SCAN+rVV10 single point on a slab in our DFT code, with a search for lower electronic states, 2 runs (94 to 116 atoms): 196 to 313 s each on 16 vCPUs (Intel Xeon).", "optB88-vdW single point on a slab in our DFT code, with a search for lower electronic states, 2 runs (94 to 116 atoms): 33 to 46 s each on 16 vCPUs (AMD EPYC).", "RPBE single point on a slab in our DFT code, with a search for lower electronic states, 2 runs (94 to 116 atoms): 26 to 33 s each on 16 vCPUs (AMD EPYC).", "rev-vdW-DF2 force constants of an adsorbate by finite differences in our DFT code, 4 runs (116 atoms): 421 to 787 s each on 16 vCPUs (AMD EPYC, Intel Xeon)."]}